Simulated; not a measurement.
{"formula": "CdZnTe2", "space_group": "P-4m2", "property": "band gap's change with temperature", "method": {"name": "the non-adiabatic theory of Allen, Heine and Cardona, with r²SCAN's electrons and harmonic phonons from displaced atoms in a supercell, and a learned potential's thermal expansion", "program": "VASP 6.6.1, with our DFT code for the Born charges, the electronic permittivity and the expansion's effect on the gap; UPET 0.3.1 for the learned potentials; phonopy 4.13.0 to test the phonons; and our own scripts for the force constants, the longest polar waves, Fröhlich's estimate and the expansion", "known_error": "In our tests on tetrahedral group IV, III–V and II–VI semiconductors, 12 slopes near 300 K were typically 12% off measurement, mostly too gentle, and 15 zero-point shifts 40% off (most against the values in Miglio et al., arXiv:2011.12765), mostly too large in size, but other crystals may err far more: in LiH the method missed nearly all of the gap's measured fall from 0 to 300 K."}, "notes": ["Each shift, and each change of the cell, is from the static crystal, whose atoms are at rest. A band edge's shift is positive upward in energy. The edges' wave vectors are the ground state's, and a real or warm crystal may order its valleys otherwise. Excitons, spin–orbit coupling and the phonons' anharmonicity are left out.", "The thermal expansion is by the quasi-harmonic approximation to first order, in the learned potential PET-OMAD, on a structure that the potential relaxed and DFT didn't. Its strains are put on the cell that is given, and DFT gives their effect on the gap.", "Such potentials' expansions are typically 10 to 20% off measurement, and sometimes far more, and they often err on which axis expands more.", "The phonons were calculated in one supercell, of 64 atoms and with one wave vector for its electrons, and interpolated to a mesh of 26×26×18, with a correction for longer polar waves.", "The interpolation has the atoms' dipoles but not their quadrupoles, which overstates the piezoelectric coupling to sound, and can steepen the gap's fall by a few hundredths of a meV/K.", "With Te, spin–orbit coupling can change an edge and its shift.", "The vibrations are calculated without rVV10, in the cell that was relaxed with it.", "Fröhlich's binding, αħω, is what the field of the polar phonons alone would give a carrier at its band edge, and is only for comparison. Its mass is the square of the mean of √m over directions and over the edge's bands, a polar phonon's energy from the edge.", "The gap at 300 K is the ground state's gap without spin–orbit coupling plus the shift, so it has that gap's error.", "The remaining notes are on the crystal's structure and ground state.", "The gap in r²SCAN+rVV10 is typically 20 to 30% too narrow, by our tests.", "With spin–orbit coupling a gap in r²SCAN+rVV10 is usually too narrow, so it needn't be nearer the real one than the gap without."], "structure": {"cell": {"a": 4.436, "c": 6.346}, "sites": [["Cd", "1a", 0, 0, 0], ["Zn", "1c", 0.5, 0.5, 0.5], ["Te", "2g", 0, 0.5, 0.2705]], "relaxed_in": "r²SCAN+rVV10", "starting_structure": "an ordered model of a disordered alloy, made by putting other elements into a structure from the Materials Project or the Crystallography Open Database and relaxing it with the learned potential PET-OMat"}, "values": {"slope_at_300_K_meV_per_K": -0.34, "zero_point_shift_meV": -44, "shift_at_300_K_meV": -122, "change_from_0_to_300_K_meV": -78, "band_gap_at_300_K_in_r²SCAN+rVV10_eV": 1.26, "by_vibrations_at_a_fixed_lattice": {"slope_at_300_K_meV_per_K": -0.28, "zero_point_shift_meV": -32, "shift_at_300_K_meV": -99}, "by_thermal_expansion": {"slope_at_300_K_meV_per_K": -0.07, "zero_point_shift_meV": -12, "shift_at_300_K_meV": -23}, "valence_edge_at_a_fixed_lattice": {"at": "Γ", "slope_at_300_K_meV_per_K": 0.13, "zero_point_shift_meV": 19, "shift_at_300_K_meV": 50}, "conduction_edge_at_a_fixed_lattice": {"at": "Γ", "slope_at_300_K_meV_per_K": -0.14, "zero_point_shift_meV": -13, "shift_at_300_K_meV": -49}, "frohlich_coupling": {"hole": 0.55, "electron": 0.28}, "frohlich_binding_meV": {"hole": 12, "electron": 6}, "frohlich_mass_m_e": {"hole": 0.41, "electron": 0.1}, "mean_electronic_permittivity": 7.7, "mean_static_permittivity": 10.5, "mean_polar_phonon_meV": 23, "mean_phonon_meV": 14, "rms_displacement_along_one_axis_pm": {"Zn": {"0 K": 5.1, "300 K": 13.4}, "Cd": {"0 K": 4.7, "300 K": 14.1}, "Te": {"0 K": 4.1, "300 K": 11.8}}, "volume_change_in_a_learned_potential_percent": {"0 K": 0.33, "300 K": 0.7}, "axes_change_at_300_K_in_a_learned_potential_percent": {"a": 0.34, "c": 0.03}}, "ground_state": {"method": "r²SCAN+rVV10", "program": "our DFT code", "energy_above_hull_meV_per_atom": 12, "band_gap_eV": 1.38, "band_gap_with_spin_orbit_eV": 1.11, "magnetic_order": "none"}, "notes_on_the_results": {"notes": ["A second learned potential, PET-MAD, gives its own expansion, likewise of a structure that it relaxed, which moves the gap by −11 meV at 0 K and −22 meV at 300 K, with a slope of −0.067 meV/K.", "Halving that mesh moves the shifts at 0 and 300 K by 7 and 1 meV, and the slope by 0.03 meV/K.", "In VASP's runs for the vibrations, the gap between the wave vectors of the ground state's edges is 1.41 eV before any shift.", "The remaining notes are on the crystal's structure and ground state.", "Another structure of this formula, one from the Materials Project in space group I-42d, lies 8 meV per atom below the crystal."]}, "run_times": {"this_property": ["Our DFT code, r²SCAN single point (4 atoms, 245 k-points): 12 s on 4 vCPUs (Intel Xeon).", "Our DFT code, r²SCAN DFPT permittivity and Born charges with their ground state (4 atoms, 245 k-points, 700-point k-mesh for the density and further k-points of its own for the field's response): 1.7 min on 4 vCPUs (Intel Xeon Platinum 8375C).", "The learned potential PET-OMAD, relaxation, and quasi-harmonic phonons in supercells (4-atom unit cell): 41 s on 4 vCPUs (Intel Xeon).", "Our DFT code, r²SCAN+rVV10 single point, 7 runs (4 atoms, 294 k-points): 7 to 12 s each on 4 vCPUs, summing to 63 s.", "Our DFT code, r²SCAN+rVV10 single point with band energies, 7 runs (4 atoms, 72 k-points, bands at 42 k-points): 7 to 14 s each on 4 vCPUs, summing to 59 s.", "The learned potential PET-MAD, relaxation, and quasi-harmonic phonons in supercells (4-atom unit cell): 83 s on 4 vCPUs (AMD EPYC)."]}}